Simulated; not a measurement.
{"formula": "Cs2NaYCl6", "space_group": "Fm-3m", "property": "orbital make-up of the electronic states", "method": {"name": "r²SCAN+rVV10, with Löwdin's projections of the states", "program": "our DFT code", "known_error": "In our tests on 61 crystals, our DFT code and VASP agreed within 0.05 eV on a centre and 1 point on a share nine times in ten, but another choice of orbitals often changes a share by 10 to 60% of itself, and typically moves a centre by 0.1 eV, or by 0.3 for an early metal's d and 0.7 for a metal's p."}, "notes": ["Our DFT code projects the states on free atoms' orbitals, made orthogonal by Löwdin's method, and our own script averages over energy, so counts and shares are approximate.", "A shell's centre is the mean energy of the middle 80% of its filled states, over all its element's atoms, and its marks are the means around their 10% and 90% points. Its count includes its share of the bonds, so a formally empty shell has one too.", "Energies are from the valence-band top, and states are counted down to −17 eV. A shell may have gaps between its marks, so its centre is a mean and needn't be a level. Weight in a distant band can pull a mark far out, and the centre too.", "The shares of the highest filled and the lowest empty state are means over any states that are degenerate with them. Those within 0.3 eV can differ, since a flatter band nearby can outweigh that state.", "The rest of the states lies in shells that aren't named, such as most elements' outer s, or in no orbital, as between the atoms. Most metals' empty p shells aren't projected on, so their neighbours' counts and shares take in part of that weight.", "The empty d shell of Cs isn't projected on, so the other atoms' shares take in part of that weight.", "The d shell of Y is wide enough to take in part of the neighbours' states, so its weight in the filled states can be too high.", "These states are calculated without spin–orbit coupling, which would split Cs 5p.", "The remaining notes are on the crystal's structure and ground state.", "The gap of a halide in r²SCAN+rVV10 is typically 25 to 35% too narrow, by our tests."], "structure": {"cell": {"a": 10.64}, "sites": [["Cs", "8c", 0.25, 0.25, 0.25], ["Na", "4a", 0, 0, 0], ["Y", "4b", 0.5, 0.5, 0.5], ["Cl", "24e", 0.254, 0, 0]], "relaxed_in": "r²SCAN+rVV10", "starting_structure": "a measured one from the Crystallography Open Database"}, "values": {"filled_shells": {"Cs 5p": {"electrons_per_atom": 6.0, "centre_eV": -5.81, "lower_mark_eV": -5.9, "upper_mark_eV": -5.7}, "Y 4d": {"electrons_per_atom": 1.7, "centre_eV": null, "lower_mark_eV": null, "upper_mark_eV": -1.2}, "Cl 3p": {"electrons_per_atom": 5.6, "centre_eV": -0.99, "lower_mark_eV": -2.0, "upper_mark_eV": -0.3}}, "shares_within_0.3_eV_of_the_valence_band_top_percent": {"Cl 3p": 99, "the rest": 1}, "shares_within_0.3_eV_of_the_conduction_band_bottom_percent": {"Y 4d": 78, "Cl 3p": 10, "the rest": 12}, "shares_of_the_highest_filled_state_percent": {"Cl 3p": 100}, "shares_of_the_lowest_empty_state_percent": {"Y 4d": 74, "Cl 3p": 10, "the rest": 16}}, "ground_state": {"method": "r²SCAN+rVV10", "program": "our DFT code", "energy_above_hull_meV_per_atom": 0, "magnetic_order": "none"}, "notes_on_the_results": {"notes": ["Part of Y 4d lies far down, among the s bands, which pull its lower mark down to −13.2 eV, and can pull its centre too, which comes out at −3.21 eV, so neither is given as a value.", "The highest energy at which Cs 5p holds most of the states is −5.73 eV, and the next band begins 2.95 eV above that."]}, "run_times": {"this_property": ["Our DFT code, r²SCAN+rVV10 single point with density of states (10 atoms, 4×4×4 k-mesh, 9×9×9 k-mesh for the density of states): 9 s on 16 vCPUs (AMD EPYC)."]}}